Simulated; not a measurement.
{"formula": "MnSiO3", "space_group": "P2_1/c", "property": "the elastic constants, and the bulk, shear and Young's moduli", "method": {"name": "small strains, starting from the crystal as relaxed in r²SCAN+U (U = 1.7 eV on Mn)", "program": "our DFT code", "run_in": "r²SCAN+U", "as_run": ["Our DFT code strained the relaxed crystal, in r²SCAN+U."], "by_quantity": ["bulk modulus: r²SCAN+U, Hill's mean"], "in_general": "The cell is strained slightly along each independent direction, its atoms are relaxed, and the elastic constants are read from the stresses, in the ground state's own method and magnetic order. The moduli are Hill's means for a dense polycrystal at 0 K. They say how a perfect crystal gives at first, and nothing of when it yields or breaks. Our DFT code, VASP or ABINIT gives the forces and stresses, and our own scripts fit the constants to them. Outside our DFT code they also relax the atoms, and they correct VASP's stress for its cutoff."}, "notes": ["Our DFT code strained the relaxed crystal, in r²SCAN+U."], "caution": "Some of these results are doubtful; see the notes after them.", "structure": {"cell": {"a": 9.616, "b": 9.234, "c": 5.318, "beta": 102.89}, "sites": [["Mn", "4e", 0.2481, 0.0122, 0.4797], ["Mn", "4e", 0.249, 0.649, 0.4836], ["Si", "4e", 0.0505, 0.1653, 0.8004], ["Si", "4e", 0.4552, 0.1628, 0.2414], ["O", "4e", 0.1013, 0.213, 0.1081], ["O", "4e", 0.1225, 0.6593, 0.77], ["O", "4e", 0.1297, 0.0182, 0.7548], ["O", "4e", 0.3722, 0.6615, 0.1945], ["O", "4e", 0.3801, 0.0071, 0.2187], ["O", "4e", 0.3968, 0.2404, 0.4792]], "relaxed_in": "r²SCAN+U (U = 1.7 eV on Mn)", "starting_structure": "a measured one from the Crystallography Open Database"}, "values": {"bulk_modulus_in_GPa": 83, "shear_modulus_in_GPa": 48, "Young's_modulus_in_GPa": 121}, "notes_on_the_results": {"notes": ["Elastic constants in GPa (atoms relaxed under strains of about 1%, x along a and y in the plane of a and b): C₁₁ = 204, C₁₂ = 88.8, C₁₃ = 76.1, C₂₂ = 127, C₂₃ = 43.1, C₃₃ = 119, C₄₄ = 56.7, C₅₅ = 67.0, C₆₆ = 55.7, C₁₅ = −25.9, C₂₅ = −13.1, C₃₅ = −43.3, C₄₆ = −6.3.", "A polycrystal, by Hill's mean: bulk modulus 82.7 GPa, shear modulus 48.0 GPa, Young's modulus 121 GPa, Poisson's ratio 0.26. The crystal is so anisotropic that the mean is only a rough guide, since Reuss's and Voigt's bounds put the bulk modulus between 69.2 and 96.2 GPa."]}, "run_times": {"this_calculation": ["Our DFT code, r²SCAN+U relaxation in a fixed cell for the elastic constants, 4 runs (40 atoms, 54 k-points, spin-polarised): from 5 s (1 step) to 9 s (6 steps) on one H100 GPU, summing to 30 s.", "Our DFT code, r²SCAN+U relaxation in a fixed cell for the elastic constants, 5 runs (40 atoms, 54 k-points, spin-polarised, 6 steps): 1.9 to 3.6 min each on 16 vCPUs (AMD EPYC), summing to 12 min.", "Together these used 3.3 vCPU-hours and 30 s of an H100."]}}